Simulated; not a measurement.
{"formula": "LaCu3Te3", "space_group": "R-3", "property": "spin–orbit splittings at the band edges", "method": {"name": "r²SCAN with spin–orbit coupling", "program": "dft", "known_error": "In our tests on 11 semiconductors with no atom heavier than tellurium, r²SCAN's split-off energies were typically 5% under the measured ones (in Carrier and Wei, arXiv:cond-mat/0403409), while its gaps are usually too narrow, and its spin splittings have had only one test against measurement (Sakano et al., arXiv:1205.3005)."}, "notes": ["The bands, and so the gap, were made self-consistent with spin–orbit coupling, with no atom moved.", "The crystal has an inversion, which with time reversal keeps every level twofold, so no band's spins are split.", "Coordinates of k are in the reciprocal axes of the conventional cell.", "The remaining notes are on the crystal's structure and ground state.", "r²SCAN+rVV10 puts Cu's and Ag's filled d levels too high, so such a compound's gap is typically 0.6 to 1.1 eV too narrow, and can close.", "With spin–orbit coupling a gap in r²SCAN+rVV10 is usually too narrow, so it needn't be nearer the real one than the gap without."], "structure": {"cell": {"a": 7.476, "c": 21.628}, "sites": [["La", "6c", 0, 0, 0.166], ["Cu", "18f", 0.0087, 0.3623, 0.6241], ["Te", "18f", 0.0025, 0.3155, 0.4128]], "relaxed_in": "r²SCAN+rVV10", "starting_structure": "a calculated one from the Alexandria database"}, "values": {"r²SCAN_gap_without_the_coupling_eV": 0.86, "r²SCAN_gap_with_the_coupling_eV": 0.69, "valence_top_at": "Γ", "conduction_bottom_at": "zone-boundary point k = (0.5, 0, 0.5)", "valence_split_off_energy_eV": 0.46, "valence_spin_splitting_meV": 0, "valence_spin_splitting_coefficient_α_eV_Å": 0, "conduction_spin_splitting_meV": 0, "conduction_spin_splitting_coefficient_α_eV_Å": 0}, "ground_state": {"method": "r²SCAN+rVV10", "program": "dft", "energy_above_hull_meV_per_atom": 74, "magnetic_order": "none"}, "notes_on_the_results": {"notes": ["Without the coupling, the valence edge at Γ has three levels within 245 meV. With it, the second pair of levels there lies 158 meV lower than the first, and the third 590 meV lower. That fits one threefold level which the crystal field has split, with a split-off energy of 464 meV, though the levels' orbitals weren't examined.", "Without the coupling, the conduction edge isn't a threefold level that lies clear of the other bands, so it gets no split-off energy."]}, "run_times": {"this_property": ["r²SCAN single point, 2 runs (14 atoms): 8 s (3×3×3 k-mesh) and 11 s (100 k-points) on 4 vCPUs (AMD EPYC).", "r²SCAN single point with band energies, 3 runs (14 atoms, 81 k-points): from 10 s (bands at 30 k-points) to 15 s (bands at 81 k-points) on 16 vCPUs (AMD EPYC), summing to 36 s.", "r²SCAN+SOC single point with band energies (14 atoms, 4×4×4 k-mesh, with a search for the band edges over many further k-points): 19 s on 16 vCPUs (AMD EPYC).", "Together these used 16 vCPU-minutes."]}}